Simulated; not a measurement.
{"formula": "TmPt2Si2", "space_group": "I4/mmm", "property": "surface energy and work function", "of": {"face": "(1 0 3)", "termination": "Pt, with Si at 0.26 Å beneath it as cut"}, "method": {"name": "r²SCAN on a slab", "program": "our DFT code", "known_error": "In our r²SCAN tests, work functions were 0.2 eV too low on average and up to 0.7 (37 faces of 16 crystals), and five elements' mean surface energies within 21% of measurement; compounds' are untested."}, "notes": ["The surface stress is rough: in our test on one face of a metal, it went from 0.8 to 1.9 N/m with the mesh and the thickness.", "The slab is bare and stoichiometric. A learned potential (PET-OMat) chose its cut and starting positions, from which r²SCAN relaxed it. A reconstruction may have been missed, and no other thickness was tried.", "The values leave out spin–orbit coupling.", "The remaining notes are on the crystal's structure and ground state.", "A real form can lie above another if it is made at high pressure or temperature. DFT can also misrank two forms, as r²SCAN puts rutile above anatase, and hcp Co above bcc.", "Tm is calculated as trivalent, with its 4f electrons held in the core, so their moment and levels are left out. Its PAW file is pslibrary's, regenerated with an added f projector that was set by agreement with VASP.", "The ground state's values with spin–orbit coupling are our DFT code's without it, plus the changes that VASP finds in r²SCAN, since our DFT code can't add it with our PAW files that hold 4f electrons in the core."], "caution": "The crystal's structure or ground state is in some doubt; see the notes after the results.", "values": {"surface_energy_J_per_m2": 1.21, "work_function_eV": 4.26, "tensile_surface_stress_averaged_over_directions_N_per_m": 1.6, "outer_atoms_move_out_from_slab_middle_A": {"Pt": -0.41}}, "structure": {"cell": {"a": 4.147, "c": 9.767}, "sites": [["Tm", "2a", 0, 0, 0], ["Pt", "4d", 0, 0.5, 0.25], ["Si", "4e", 0, 0, 0.3825]], "relaxed_in": "r²SCAN", "starting_structure": "a measured one from the Crystallography Open Database", "slab": {"atoms": 30, "thickness_A": 15.4, "surface_cell": {"a": 4.15, "b": 8.18, "gamma": 104.7}}}, "ground_state": {"method": "r²SCAN", "program": "our DFT code", "energy_above_hull_meV_per_atom": 65, "magnetic_order_without_4f_moments": "none"}, "notes_on_the_results": {"notes": ["The cut breaks 18.3 Tm–Pt (3.20 Å), 12.2 Tm–Si (3.15 Å), 6.1 Pt–Pt (2.93 Å), 6.1 Pt–Si (2.44 Å) and 3.0 Si–Si (2.29 Å) bonds per nm², for the two new faces together.", "The remaining notes are on the crystal's structure and ground state.", "The crystal lies 65 meV per atom above another structure of this formula, one built by analogy with a form of ErPt₂Si₂, in space group P4/nmm."]}, "run_times": {"this_property": ["The learned potential PET-OMat, first guess at the structure, which DFT may not use (5 atoms): 8 s on 4 vCPUs (Intel Xeon).", "The learned potential PET-OMat, screening and relaxations of candidate slabs, 3 runs (at most 112 atoms): from 38 s (1 face) to 2.7 min (12 faces) on 16 vCPUs (AMD EPYC), summing to 4.0 min.", "Our DFT code, r²SCAN relaxation in a fixed cell, 5 runs (cell with vacuum): from 19 s (15 atoms, 81 k-points, 4 steps) to 2.2 min (40 atoms, 36 k-points, 7 steps) on 16 vCPUs (Intel Xeon), summing to 6.2 min.", "Our DFT code, r²SCAN single point, 6 runs: from 22 s (10 atoms, 1,428 k-points) to 1.9 min (30 atoms, 98 k-points, cell with vacuum) on 16 vCPUs (Intel Xeon), summing to 7.0 min.", "Our DFT code, r²SCAN single point, 4 runs: from 16 s (5 atoms, 14×14×14 k-mesh) to 73 s (5 atoms, 2,548 k-points) on 4 vCPUs (Intel Xeon), summing to 3.2 min.", "Together these used 4.8 vCPU-hours.", "These runs were for 5 cuts of its faces together."]}}